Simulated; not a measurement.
{"formula": "GaS", "space_group": "R-3m", "property": "lattice thermal conductivity", "of": {"temperature_K": 600}, "method": {"name": "the phonons' Boltzmann equation with three-phonon, four-phonon and isotope scattering, and wave-like tunnelling between branches, on forces from r²SCAN+rVV10", "program": "The DFT code, phono3py 4.13 and FourPhonon 1.3, with our own scripts for the force constants", "known_error": "In our test of r²SCAN+rVV10 near 300 K on 14 crystals of layers or chains, and none of molecules, it was typically a factor of 1.4 from the measured value, and mostly too high."}, "notes": ["The conductivity is a mean over directions, for the perfect lattice as it is at 0 K, whether or not that survives to this temperature.", "The force constants were fitted to the forces in 108 randomly displaced supercells, with Born charges found by perturbation theory with r²SCAN.", "Across weak bonds the value is the least sure: in three layered crystals, other random supercells moved it by 11 to 24%, and the ratio of the best direction to the worst by up to 37%.", "The strongest bonds set the cubic forces' share, which says little of a loosely held atom.", "The carriers' medians are weighted by the heat that each mode carries, and that of the free path needn't be the product of the other two. These medians follow whichever modes still carry the heat, so more scattering can raise them.", "The carriers' speed along a direction is only its part that way, and the figures that name no direction are of the mean.", "Branches are counted from the lowest at each wavevector.", "The phonons' mesh has 3,969 wavevectors, and a listed mode's share of the heat is that of all its equivalent wavevectors together. The modes nearest Γ also stand for the longer waves that the mesh misses, so their shares, and those of the lowest frequencies, depend on the mesh. The four-phonon rates are sampled at random, so the lifetime and share of a mode that is scattered mostly that way can be far off.", "Tunnelling between branches is in the conductivity, and is left out of the shares of the heat and of the medians. Tunnelling isn't calculated again for any figure in grains, with one isotope or without four-phonon scattering.", "The grains' walls are taken to scatter every phonon.", "Wavevectors q are in the reciprocal axes of the conventional cell.", "The remaining notes are on the crystal's structure and ground state.", "A real form can lie above another if it is made at high pressure or temperature. DFT can also misrank two forms, as r²SCAN puts rutile above anatase, and hcp Co above bcc.", "The gap in r²SCAN+rVV10 is typically 20 to 30% too narrow, by our tests."], "values": {"conductivity_W_per_m_K": 10, "conductivity_by_axis_W_per_m_K": {"a": 15, "b": 15, "c": 1.3}, "isotopically_pure_conductivity_W_per_m_K": 10, "conductivity_in_100_nm_grains_W_per_m_K": 6.5, "lattice_thermal_diffusivity_mm2_per_s": 5.5, "isochoric_heat_capacity_MJ_per_m3_K": 1.86, "heat_carriers": {"median_free_path_nm": 44, "median_speed_km_per_s": 2.5, "median_lifetime_ps": 14, "percent_of_heat_capacity_that_carries_half_the_heat": 2.8}, "heat_carriers_along_the_best_direction": {"median_speed_km_per_s": 2.1, "median_lifetime_ps": 14, "percent_of_heat_capacity_that_carries_half_the_heat": 1.9}, "heat_carriers_along_the_worst_direction": {"median_speed_km_per_s": 1.6, "median_lifetime_ps": 44, "percent_of_heat_capacity_that_carries_half_the_heat": 0.09}, "frequency_below_which_heat_is_carried_cm-1": {"50%": 69, "90%": 138}, "percent_of_heat_by_frequency_cm-1": {"0 to 20": 6, "20 to 40": 20, "40 to 60": 21, "60 to 80": 12, "80 to 100": 15, "100 to 120": 8, "120 to 140": 9, "140 to 160": 5, "over 160": 4}, "percent_of_heat_by_branch": {"1": 17, "2": 27, "3": 27, "4": 11, "5": 15, "6": 1, "7 to 12": 2}, "modes_that_carry_the_most_heat": [{"branch": 3, "at": "q = (1/21, 0, 0)", "equivalent_wavevectors": 6, "frequency_cm-1": 28, "speed_km_per_s": 5.5, "lifetime_ps": 82, "percent_of_heat": 3.5}, {"branch": 3, "at": "q = (0, 1/21, 1/3)", "equivalent_wavevectors": 6, "frequency_cm-1": 30, "speed_km_per_s": 5.1, "lifetime_ps": 62, "percent_of_heat": 2.0}, {"branch": 3, "at": "q = (1/21, 0, 1/3)", "equivalent_wavevectors": 6, "frequency_cm-1": 31, "speed_km_per_s": 5.2, "lifetime_ps": 60, "percent_of_heat": 2.0}, {"branch": 3, "at": "q = (1/21, 1/21, 1/3)", "equivalent_wavevectors": 12, "frequency_cm-1": 48, "speed_km_per_s": 4.7, "lifetime_ps": 35, "percent_of_heat": 1.6}, {"branch": 2, "at": "q = (1/21, 0, 0)", "equivalent_wavevectors": 6, "frequency_cm-1": 16, "speed_km_per_s": 3.1, "lifetime_ps": 84, "percent_of_heat": 1.2}, {"branch": 3, "at": "q = (1/21, 1/21, 0)", "equivalent_wavevectors": 6, "frequency_cm-1": 48, "speed_km_per_s": 4.9, "lifetime_ps": 38, "percent_of_heat": 1.0}, {"branch": 3, "at": "q = (1/21, 1/21, 2/3)", "equivalent_wavevectors": 12, "frequency_cm-1": 50, "speed_km_per_s": 4.4, "lifetime_ps": 26, "percent_of_heat": 0.9}, {"branch": 2, "at": "q = (1/21, 0, 1/3)", "equivalent_wavevectors": 6, "frequency_cm-1": 17, "speed_km_per_s": 2.9, "lifetime_ps": 80, "percent_of_heat": 0.8}], "heat_capacity_weighted_anharmonic_linewidth_percent_of_frequency": 1.3, "cubic_forces_at_classical_thermal_displacements_percent_of_harmonic": 23, "four_phonon_percent_of_heat_carrying_phonons_scattering": 18, "tunnelling_percent_of_conductivity": 1}, "structure": {"cell": {"a": 3.588, "c": 23.256}, "sites": [["Ga", "6c", 0, 0, 0.0523], ["S", "6c", 0, 0, 0.2351]], "relaxed_in": "r²SCAN+rVV10", "starting_structure": "a calculated one from the Materials Project"}, "ground_state": {"method": "r²SCAN+rVV10", "program": "dft", "energy_above_hull_meV_per_atom": 6, "magnetic_order": "none"}, "notes_on_the_results": {"notes": ["The conductivity would be 26% higher without four-phonon scattering, and 9% lower in the relaxation-time approximation.", "Our own correction for the longest sound waves, which phono3py's mesh samples poorly, gives 6% of the conductivity.", "A separate calculation of its harmonic spectrum, by frozen waves, found no imaginary mode at its own wavevectors.", "The remaining notes are on the crystal's structure and ground state.", "The crystal lies 6 meV per atom above another structure of this formula, a measured one (COD 9008966) in space group P6_3/mmc."]}, "run_times": {"this_property": ["Drawing of randomly displaced supercells: 1 s on 4 vCPUs (Intel Xeon).", "r²SCAN+rVV10 single point, 34 runs: from 5 s (32 atoms, 12 k-points) to 14 s (32 atoms, 24 k-points) on 16 vCPUs (AMD EPYC), summing to 4.8 min.", "r²SCAN+rVV10 single point, 78 runs: from 7 s (20 atoms, 12 k-points) to 24 s (20 atoms, 20 k-points) on 4 vCPUs, summing to 17 min.", "r²SCAN DFPT permittivity and Born charges with their ground state (4 atoms, 242 k-points, 512-point k-mesh for the density and further k-points of its own for the field's response): 40 s on 4 vCPUs (AMD EPYC).", "phono3py and FourPhonon, phonon Boltzmann transport with three-phonon scattering and randomly sampled four-phonon processes, after a fit of force constants to given forces (4 atoms, 3,969 three-phonon q-points): 6.2 min on 16 vCPUs (AMD EPYC).", "Together these used 4.1 vCPU-hours."]}}